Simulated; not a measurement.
{"formula": "ZnS", "space_group": "P3m1", "property": "point defect", "of": {"defect": "P on S's site", "site": ["S", "1a", 0, 0, 0.0937]}, "method": {"name": "r²SCAN supercell at one k-point, searched from several starting structures in PBEsol, corrected for its size, and set against HSE06's band edges", "program": "VASP 6.6.1, with our DFT code for the band edges and the permittivity, and pydefect 0.10.1 for the correction", "known_error": "Twenty-four acceptors' levels were 0.26 eV from measured ones on average, and mostly too deep, and localised holes were up to 0.8 eV too deep; formation energies were 0.5 eV off for Schottky and Frenkel pairs, nearly all in halides, and a like calculation of neutral oxygen vacancies was 0.8 eV off."}, "notes": ["The remaining notes are on the crystal's structure and ground state.", "The gap in r²SCAN is typically 20 to 30% too narrow, by our tests."], "caution": "Some of these results are doubtful; see the notes after them.", "values": {"host_band_gap_eV": 3.38, "stable_charges": [1, 0, -1], "transition_levels": [{"charges": "+1/0", "above_valence_band_eV": null, "below_conduction_band_eV": null}, {"charges": "0/-1", "above_valence_band_eV": 1.08, "below_conduction_band_eV": 2.3, "kind": "hole localised at the defect"}], "formation_energy_with_fermi_level_at_valence_band_top_eV": {"+1": 1.13, "0": 1.22, "-1": 2.3}, "formation_energy_with_fermi_level_in_mid_gap_eV": 0.61, "growth_for_these_energies": {"favours_the_defect": "most", "chemical_potentials_from_elements_at_0_K_eV": {"P": -0.4, "S": -1.77}, "in_equilibrium_with": ["solid ZnP₂ from the Materials Project", "solid Zn₃P₂ from the Materials Project"]}, "unpaired_electrons": {"+1": 0, "0": 1, "-1": 0}}, "measured": ["Measured on ZnS (phase not stated): defect level above the valence band 550 meV (for P, acceptor)."], "structure": {"cell": {"a": 3.81, "c": 24.91}, "sites": [["Zn", "1a", 0, 0, 0], ["Zn", "1a", 0, 0, 0.2504], ["Zn", "1a", 0, 0, 0.6253], ["Zn", "1b", "1/3", "2/3", 0.1251], ["Zn", "1b", "1/3", "2/3", 0.3755], ["Zn", "1b", "1/3", "2/3", 0.7502], ["Zn", "1c", "2/3", "1/3", 0.5004], ["Zn", "1c", "2/3", "1/3", 0.8751], ["S", "1a", 0, 0, 0.0937], ["S", "1a", 0, 0, 0.3442], ["S", "1a", 0, 0, 0.719], ["S", "1b", "1/3", "2/3", 0.2189], ["S", "1b", "1/3", "2/3", 0.4691], ["S", "1b", "1/3", "2/3", 0.8439], ["S", "1c", "2/3", "1/3", 0.594], ["S", "1c", "2/3", "1/3", 0.9688]], "relaxed_in": "r²SCAN", "starting_structure": "a calculated one from the Materials Project"}, "ground_state": {"method": "r²SCAN", "program": "our DFT code", "energy_above_hull_meV_per_atom": 0, "magnetic_order": "none"}, "notes_on_the_results": {"notes": ["Charges from +1 to −1 were calculated, in a supercell of 112 atoms whose images lie 10.1 Å apart. There, at one mean-value k-point, away from Γ, VASP relaxed 13 defect structures with PBEsol, and then, with r²SCAN, the best at each charge that the defect held. A relaxation stops, often at its first step in the second functional, once it is predicted to gain under 4 meV more in the first or 8 meV in the second, and that gain is counted. One that runs out of steps may have up to 50 meV left. The size correction (after Kumagai and Oba) uses a static permittivity of 8.5 to 8.6 by axis. Of three sites it is on the one that is lowest at a charge of −1, by 0.00 and 0.03 eV in PBEsol. Its other charges were started only there, and on another site its levels may differ. Of the eight sites that S has, only three were calculated.", "Aligned by the mean electrostatic potential, HSE06's valence-band top lies 0.46 eV below r²SCAN's, and its conduction-band bottom 0.20 eV above r²SCAN's, whose gap is 2.72 eV with the supercell's settings. Unless it is said below, a deep level stays put while those edges move, so its depth changes by that edge's shift.", "The level (+1/0) isn't settled, since if the localised hole comes out too deep, it comes out too near the valence band. The crossing (+1/−1) doesn't depend on that, and lies 0.58 eV above the valence-band top. At the level (0/−1) the hole is localised on and around one P (one with 4 Zn neighbours). Its energy is taken from the orbital that it empties, in the distorted cell with that orbital filled, since r²SCAN would spread it out, and moves with the valence-band top from r²SCAN to HSE06. In our tests holes that spread this far over their neighbours came out 0.2 to 0.3 eV too deep in a cell of the usual size.", "At a charge of −1, it has 4 Zn at 2.26 Å, where S had 4 Zn at 2.33 Å. At a charge of +1, it has 1 S at 2.25 Å and 3 Zn at 2.26 to 2.34 Å, where S had 4 Zn at 2.33 Å (of which 1 Zn is now 3.63 Å away), and lies 0.8 Å off the site, and one S atom has moved 0.8 Å towards the defect's site. At a charge of 0 the defect has the localised hole. 32% of its orbital is on one P, with 21% in all on two Zn and 16% in all on two S nearby. The P's 4 bonds to Zn, of 2.26 Å, lengthen by between 0.03 and 0.14 Å.", "The following capture's numbers are only for information, and aren't settled, since the carrier is loosely trapped, and in GaN such a one's emission came out 0.8 eV too low. At a charge of 0 the defect can capture an electron from the conduction-band bottom, which frees 2.30 eV. The atoms then move, by 2.7 amu^½ Å in mass-weighted distance, and give 0.42 eV to phonons, so the emission peaks at 1.88 eV. Of that relaxation, 0.07 eV is the correction for the cell's size, mostly for the ions' polarisation beyond it. The motion and its forces are only those within the cell. By the forces that set off that motion, the phonons' mean energy is 34 meV, and so the Huang–Rhys factor is 12. That makes the band 0.28 eV wide at half its height in the cold, and 0.37 eV at 300 K. The two states' parabolas cross 2.1 eV up, which is the classical barrier to capture without light. Any error in HSE06's gap passes into these energies.", "These numbers aren't settled, and are only for information. Counted from the valence-band top, the runs put the level (+1/0) at 0.09 eV.", "With the Fermi level less than 1.09 eV below the conduction-band bottom its energy is below zero, so it would form until it had pushed the Fermi level back.", "Only the nearest neighbours are listed, so longer bonds may be left out. HSE06 often makes so wide a gap too narrow, by a few tenths of an eV or, in the widest, by over 2 eV, so levels may lie further from one edge or both than is given, and one just inside the true gap may be missed. The edges' error also passes into the formation energies of charged states, and of those with a shallow or localised carrier.", "Another form of this crystal is 1 meV per atom lower, so this one may be unstable to a distortion that this supercell can't hold."]}, "run_times": {"this_property": ["Our DFT code, r²SCAN single point (16 atoms, 36 k-points): 10 s on 4 vCPUs (AMD EPYC).", "Our DFT code, HSE06 single point (16 atoms, 36 k-points): 42 s on 16 vCPUs (AMD EPYC).", "Our DFT code, r²SCAN single point with band energies (16 atoms, 144 k-points, bands at 4 k-points): 22 s on 4 vCPUs (AMD EPYC).", "Our DFT code, r²SCAN DFPT Γ-point phonons, permittivity and Born charges with their ground state (16 atoms, 98 k-points, further k-points of its own for the field's response): 89 s on 16 vCPUs (AMD EPYC).", "pydefect, finite-size charge corrections, 18 runs: 2 to 4 s each on 4 vCPUs (AMD EPYC), summing to 52 s.", "Its runs, timed or not, include those on the perfect crystal, and any on an element, but not those behind its hull of competing phases."]}}